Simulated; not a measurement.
{"formula": "Sr4IrAu", "space_group": "P4/mmm", "property": "optical response and colour of a metal", "method": {"name": "r²SCAN", "program": "dft", "known_error": "In our tests on 21 metals, its reflectance near 633 nm missed the measured one by 4 percentage points in the median, but by 19 to 28 in copper, TiN and AuAl₂, and in an earlier test by 38 in VN."}, "notes": ["The spectrum is that of independent particles, without local fields or spin–orbit coupling. The free electrons' damping isn't calculated, but taken as 0.1 eV. The transitions between bands are smeared by 0.1 eV, and their lifetimes, which would smooth peaks and dips, are left out.", "A reflectance is a flat surface's at normal incidence, and the colour is that of its mirror reflection in daylight. They and ε are means over polarisations. The film is free-standing and has that mean ε, and the sunlight is AM1.5G. The sphere is far smaller than the wavelength, and a value for a range is a mean over photon energy.", "The lowest plasmon is taken as the first energy at which ε₁ rises through zero with an ε₂ under 2, or under 5 if that zero is sharp. The strongest peak of energy loss can lie far higher. Over 8 eV ε₁ often grazes zero, so the plasmon can be many eV wide, and another zero could have counted. Its energy hasn't been tested against measurement."], "structure": {"cell": {"a": 5.219, "c": 7.455}, "sites": [["Sr", "4i", 0, 0.5, 0.2359], ["Ir", "1a", 0, 0, 0], ["Au", "1d", 0.5, 0.5, 0.5]], "relaxed_in": "r²SCAN", "starting_structure": "a calculated one from the Alexandria database"}, "values": {"unscreened_plasma_energy_of_free_electrons_eV": 1.61, "least_unscreened_plasma_energy_over_polarisations_eV": 1.53, "polarisation_of_plasmon_and_onset": "none, as they are those of the mean ε", "lowest_plasmon_eV": 9.67, "interband_onset_eV": null, "reflectance_percent": {"450 nm": 52, "550 nm": 58, "633 nm": 63, "650 nm": 64}, "permittivity_at_633_nm": {"ε1": -8.6, "ε2": 14}, "interband_ε2": {"0.5 eV": 39, "0.75 eV": 31, "1 eV": 27, "1.25 eV": 24, "1.5 eV": 22, "2 eV": 12, "3 eV": 4.1, "5 eV": 4.2}, "plasmonic_quality_−ε1/ε2_at_633_nm": 0.63, "colour_CIELAB": {"L*": 81, "a*": 2, "b*": 7, "C*": 7}, "sunlight_absorbed_by_an_opaque_piece_percent": 44, "daylight_through_a_10_nm_film_percent": 41, "width_of_hyperbolic_range_eV": 0.0, "absorption_of_a_small_sphere_in_water_um2_per_um3": {"400 to 700 nm": 39, "700 to 1350 nm": 5.9}, "mean_interband_ε2_from_800_to_2500_nm": 27}, "ground_state": {"method": "r²SCAN", "program": "dft", "energy_above_hull_meV_per_atom": 40, "magnetic_order": "none"}, "notes_on_the_results": {"notes": ["The free electrons' plasma energy is 1.61 eV (1.7 across c and 1.5 along c). The mean ε₁ first rises through zero at 0.19 eV, but with an ε₂ of 92 that is too damped to count as a plasmon. The lowest zero that is sharp, or has little loss, is the plasmon at 9.67 eV.", "Up to 8 eV, the mean ε₂ of the transitions between bands has a local peak of 6.8 at 5.5 eV. It is already over 1 at 0.3 eV, the lowest energy that is looked at, so no onset is given. A clear window, in which it stays under 1 just above the plasmon, is looked for only where the plasmon lies under 5 eV.", "At 633 nm, depending on the polarisation, it reflects 62% across c and 65% along c, a contrast of 3 points.", "Between 0.5 and 5 eV, a small sphere of it in water absorbs with its most prominent peak at 3.13 eV, where its cross-section for each volume is 96 μm² per μm³ and ε is −2.6 + 2.4i for the polarisation that absorbs most. The sphere's plasmon needs ε₁ near −3.5 and a small ε₂.", "From 1.47 eV to 1.64 eV, ε₁ is negative for one polarisation and positive for another. But to count as hyperbolic it has to be larger in size than ε₂ in both, and no such range is 0.05 eV wide. Within that stretch it comes nearest at 1.57 eV, where ε is 2.5 + 22i across c and −2.5 + 24i along c.", "The remaining notes are on the crystal's structure and ground state.", "Spin–orbit coupling takes the ground state's density of states at the Fermi level from 0.14 to 0.04 per eV per atom."]}, "run_times": {"this_property": ["r²SCAN single point with independent-particle optics (6 atoms, 294 k-points, 147-point k-mesh for the optics, 118 bands, k·p interpolation between the k-points): 60 s on 4 vCPUs (AMD EPYC)."]}}